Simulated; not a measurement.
{"formula": "Zr3WMn8", "space_group": "P1", "property": "Bader charges", "method": {"name": "r²SCAN, with Bader's analysis of the density", "program": "our DFT code", "known_error": "In our tests on over 100 crystals, our DFT code's and VASP's mean charges of an element differed by 0.01 e in the median, and by about 0.3 e at most, in perchlorates, where our DFT code's match a calculation with all the electrons."}, "notes": ["Sites are numbered by element in the order of the structure's list, and are given only where an element's atoms differ by 0.05 e or more.", "A Bader charge is not an oxidation state: in a salt it's usually smaller, and in an alloy it also counts how the atoms share the space.", "Our own script averages the atoms' charges, and gives any maximum of the density on a bond between two like atoms of a non-metal or metalloid to those atoms.", "Electrons between the atoms, as in an electride, count as an atom's unless the density has a maximum there.", "The values leave out spin–orbit coupling.", "The remaining notes are on the crystal's structure and ground state.", "A non-collinear magnetic order, of which none was calculated, may be lower.", "r²SCAN can give a metal moments that are too large, or that the real one lacks, and can choose the wrong order.", "r²SCAN's large moments on Mn made several metals' volumes over 5% too large in our tests."], "caution": "The crystal's structure or ground state is in some doubt; see the notes after the results.", "values": {"mean_charges_e": {"Zr": 1.25, "W": -0.6, "Mn": -0.4}, "charges_of_unlike_sites_e": {"Zr1": 1.37, "Zr2": 1.16, "Zr3": 1.23, "Mn1": -0.45, "Mn2": -0.34, "Mn3": -0.34, "Mn4": -0.2, "Mn5": -0.47, "Mn6": -0.43, "Mn7": -0.36, "Mn8": -0.58}, "mean_basin_volumes_Å3": {"Zr": 15.3, "W": 21.9, "Mn": 15.2}}, "structure": {"cell": {"a": 5.073, "b": 5.11, "c": 8.864, "alpha": 73.61, "beta": 73.61, "gamma": 60.68}, "sites": [["Zr", "1a", 0, 0, 0], ["Zr", "1a", 0.1196, 0.128, 0.6207], ["Zr", "1a", 0.504, 0.5013, 0.4825], ["W", "1a", 0.6223, 0.62, 0.117], ["Mn", "1a", 0.0694, 0.5749, 0.8177], ["Mn", "1a", 0.0874, 0.5533, 0.2987], ["Mn", "1a", 0.0941, 0.0522, 0.2946], ["Mn", "1a", 0.3147, 0.3175, 0.0578], ["Mn", "1a", 0.5702, 0.0746, 0.8144], ["Mn", "1a", 0.5769, 0.5815, 0.814], ["Mn", "1a", 0.5932, 0.0462, 0.3013], ["Mn", "1a", 0.811, 0.8119, 0.5557]], "relaxed_in": "r²SCAN", "starting_structure": "a calculated one from the Alexandria database"}, "ground_state": {"method": "r²SCAN", "program": "our DFT code", "energy_above_hull_meV_per_atom": 90, "magnetic_order": "ferrimagnetic", "kind_of_order_is_decided_in_this_method": false}, "notes_on_the_results": {"notes": ["The remaining notes are on the crystal's structure and ground state.", "The crystal's relaxation began in space group R3m with 12 atoms in the primitive cell, and didn't keep that symmetry.", "The magnetic order is undecided, since the lowest states are too close to rank with confidence.", "Against the structure on which the magnetic orders were first compared, the lowest one's relaxation strains the crystal by up to 2.1% and shifts atoms by up to 0.12 Å."]}, "run_times": {"this_property": ["Our DFT code, r²SCAN single point with Bader charges (12 atoms, 500 k-points, spin-polarised): 2.9 min on 16 vCPUs (Intel Xeon)."]}}